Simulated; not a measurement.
{"formula": "CaCuN", "space_group": "P4_2/mmc", "property": "effective masses", "method": {"name": "r²SCAN without spin–orbit coupling or phonons, as the bare bands' conductivity masses, averaged over each edge's carriers at 300 K", "program": "The DFT code and BoltzTraP2 26.3.1"}, "notes": ["A carrier's mass is the harmonic mean over directions.", "The distance to the next band is the least at one k-point, among the states within 0.1 eV of the edge.", "Values are capped at 50 mₑ. A heavier mass is only rough, and the interpolation's noise can make it far too light."], "caution": "Some of these results are doubtful; see the notes after them.", "values": {"electron_mass_mₑ": 0.29, "electron_masses_by_direction_mₑ": {"in the ab plane": 0.24, "along c": 0.5}, "electron_density_of_states_mass_mₑ": 0.32, "effective_density_of_conduction_states_at_300_K_per_cm3": 4.6e+18, "conduction_bottom_at": "M", "distance_to_the_next_conduction_band_eV": 0.0, "hole_mass_mₑ": 1.5, "hole_masses_by_direction_mₑ": {"in the ab plane": 1.0, "along c": "over 50"}, "hole_density_of_states_mass_mₑ": 7.4, "effective_density_of_valence_states_at_300_K_per_cm3": 5.1e+20, "valence_top_at": "R", "distance_to_the_next_valence_band_eV": 0.0}, "structure": {"cell": {"a": 3.667, "c": 6.755}, "sites": [["Ca", "2e", 0, 0, 0.25], ["Cu", "2b", 0.5, 0.5, 0], ["N", "2c", 0, 0.5, 0]], "relaxed_in": "r²SCAN", "starting_structure": "a calculated one from the Alexandria database"}, "ground_state": {"method": "r²SCAN", "program": "dft", "energy_above_hull_meV_per_atom": 0, "magnetic_order": "none"}, "notes_on_the_results": {"notes": ["Holes, whose edge lies at R: 1.00 mₑ in the ab plane and 87 along c, with a harmonic mean of 1.49. Their density-of-states mass, with all bands and valleys, is 7.42 mₑ. At the edge's own wavevector, the next band lies 0.38 eV lower. Among the states within 0.1 eV of the edge, that vertical distance falls to zero.", "The gap of these bands, 0.48 eV, is well under HSE06's with spin–orbit coupling, 1.37, so a light band's mass is probably too light.", "The remaining notes are on the crystal's structure and ground state.", "In r²SCAN, a gap as narrow as this crystal's is often half the real one, or less."], "on_the_method": {"known_error": "These bands' gap is far from HSE06's, which our tests don't cover, and a light band's mass can then be off by a factor of two or more."}}, "run_times": {"this_property": ["r²SCAN single point with band energies, 7 runs (6 atoms, 294 k-points): from 5 s (bands at 235 k-points) to 15 s (bands at 249 k-points) on 4 vCPUs, summing to 64 s.", "BoltzTraP2, band interpolation and Boltzmann transport (6 atoms, 7 bands, 769 irreducible k-points): 36 s on 4 vCPUs (AMD EPYC).", "Together these used 6.7 vCPU-minutes."]}}